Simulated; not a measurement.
{"formula": "K2Pu3O8(SeO3)2", "space_group": "P-1", "property": "magnetic ground state among collinear orders", "method": {"name": "r²SCAN+U (U = 1 eV on Pu)", "program": "dft", "known_error": "Our tests don't give its error for the magnetic order of a compound of Np or Pu, and it can choose the wrong order, or give one to a crystal that really has none."}, "notes": ["The moments are spins alone, and a site's is that within a sphere whose radius is about 0.4 of its atom's shortest bond.", "A label such as Pu1 counts that element's sites, in the structure's order.", "The values with spin–orbit coupling rest on a further run, with no atom moved and the spins started along c. All the others leave it out. A small change in an actinide's spin doesn't show that the coupling matters little.", "The moments on plutonium are the spins alone, without the orbital moment, which opposes the spin and is usually as large or larger. The real moments on plutonium, and their order, may be quite different, or they may vanish."], "caution": "Some of these results are doubtful; see the notes after them.", "structure": {"cell": {"a": 6.959, "b": 6.82, "c": 8.186, "alpha": 105.36, "beta": 101.18, "gamma": 101.89}, "sites": [["K", "2i", 0.2827, 0.6313, 0.1648], ["Pu", "1a", 0, 0, 0], ["Pu", "2i", 0.407, 0.8153, 0.7733], ["Se", "2i", 0.1549, 0.3128, 0.4386], ["O", "2i", 0.042, 0.7098, 0.734], ["O", "2i", 0.0655, 0.2209, 0.9255], ["O", "2i", 0.2854, 0.568, 0.483], ["O", "2i", 0.3118, 0.9626, 0.0151], ["O", "2i", 0.2748, 0.173, 0.308], ["O", "2i", 0.3796, 0.0226, 0.6878], ["O", "2i", 0.4295, 0.602, 0.8535]], "relaxed_in": "r²SCAN+U (U = 1 eV on Pu)", "starting_structure": "a guess, made by putting other elements into another crystal's structure, and relaxing or resizing it with learned potentials"}, "values": {"magnetic_order": "ferromagnetic", "kind_of_order_is_decided_in_this_method": false, "net_moment_μB_per_formula_unit": 6.0, "magnetisation_T": 0.2, "site_moments_μB": {"Pu1": 1.73, "Pu2": 1.66, "O2": -0.11, "O4": -0.05, "O6": -0.11, "O7": -0.1}, "with_spin_orbit": {"sizes_of_spin_moments_μB": {"Pu": 1.55}, "net_spin_moment_μB_per_formula_unit": 5.6}, "without_it_on_the_same_k_points": {"sizes_of_spin_moments_μB": {"Pu": 1.69}, "net_spin_moment_μB_per_formula_unit": 6.0}, "list_of_orders": [{"order": "spins opposed in none of the Pu2–Pu2 pairs at 3.69 Å, none at 5.88 Å and all at 5.91 Å", "energy_meV_per_magnetic_atom": -0.1}, {"order": "parallel spins", "energy_meV_per_magnetic_atom": 0}, {"order": "spins opposed in none of the Pu2–Pu2 pairs at 3.69 Å, all at 5.88 Å and none at 5.91 Å", "energy_meV_per_magnetic_atom": 0.0}, {"order": "spins opposed in none of the Pu2–Pu2 pairs at 3.69 Å, all at 5.88 Å and all at 5.91 Å", "energy_meV_per_magnetic_atom": 0.2}, {"order": "spins opposed in all of the Pu2–Pu2 pairs at 3.69 Å, none at 5.88 Å and none at 5.91 Å", "energy_meV_per_magnetic_atom": 3.6}]}, "ground_state": {"method": "r²SCAN+U", "program": "dft", "energy_above_hull_meV_per_atom": 42}, "notes_on_the_results": {"notes": ["By their coarse meshes of k-points, the list's energies can be several meV off.", "The crystal's relaxation moved far from the starting structure.", "The magnetic order is undecided, since the lowest states are too close to rank with confidence. One of them has opposed spins and no net moment, and the values are for another.", "No state is clearly lower than this one, of those found from 19 collinear starts. The list's distances and energies, per Pu, are from rougher runs with fewer k-points, on the structure relaxed from parallel spins. With the full k-points, and relaxed only where that promised a gain, the best other state lies 0.1 meV per Pu lower. That is so slight that parallel spins are shown by convention. In the rougher runs, an opposed order at +1.9 meV per Pu has a gap in r²SCAN+U that is 0.10 eV wider than parallel spins'. The list leaves out further states, from +1.9 up.", "The electrons with a U may settle in several states, and this is the lowest that a search found in this cell."]}}